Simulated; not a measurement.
{"subject": "InAs with Sn on 3.7% of the In sites (6.6×10²⁰ cm⁻³)", "series": ["Dopants on 3.7% of the In sites of InAs (6.6×10²⁰ cm⁻³)", "Sn on In in InAs"], "host": {"name": "InAs", "space_group": "F-43m", "conventional_vectors_ang": {"a": [6.082, 0.0, 0.0], "b": [0.0, 6.082, 0.0], "c": [0.0, 0.0, 6.082]}, "about": "Its lattice was relaxed beforehand in our DFT code, with r²SCAN+rVV10.", "conduction_edge_at": "Γ", "valence_edge_at": "Γ"}, "cell": {"about": "One neutral dopant in a periodic cell with the undoped lattice, so the dopants form an ordered array, all of them substitutional, with no pairs, clusters or compensating defects. It doesn't show whether so much can be dissolved, or how much of it would be active in a real sample. In particular, one neutral dopant can't form a negative DX centre by taking another's electron.", "formula": "In26As27Sn", "nearest_dopants_apart_ang": 12.9, "vectors_ang": [[0.0, 9.123, 9.123], [9.123, 0.0, 9.123], [9.123, 9.123, 0.0]]}, "structure": {"method": "r²SCAN in VASP 6.6.1 (our patched build), on a k-mesh of 3×3×3, through Γ, with our own optimiser. PBEsol first relaxed 6 starts with no symmetry in a cell of 64 atoms: the dopant on its site, with its neighbours moved out or in, with a bond broken in either of two ways, and shaken. r²SCAN then relaxed the lowest few there, each with the symmetry that it nearly had, and the best once more with no symmetry and a bond stretched. The lowest, and up to three others that might be lower at this concentration, were then relaxed in this cell. A form with less symmetry is taken only if it's lower by about 0.03 eV. In r²SCAN, a dopant whose valence differs from the replaced atom's began with a moment, and unless one is given lost it, or was lower without it. A hybrid's own relaxation, which wasn't run, might trap a carrier that this leaves free.", "site": "In site, beside 4 As", "point_group": "-43m", "keeps_the_site's_symmetry": true, "dopant's_move_ang": 0.0, "bonds_ang": ["As 2.649", "As 2.649", "As 2.649", "As 2.649"], "the_replaced_atom's_bonds_ang": ["As 2.634", "As 2.634", "As 2.634", "As 2.634"], "atoms_near_the_dopant_ang": ["Sn 0.000 0.000 0.000", "As 1.530 -1.530 -1.530", "As -1.530 1.530 -1.530", "As -1.530 -1.530 1.530", "As 1.530 1.530 1.530"]}, "lattice_strain": {"method": "r²SCAN in VASP 6.6.1 (our patched build): the doped cell's stress, less the undoped cell's and corrected for the plane waves' cutoff and the forces left on its atoms, over the host's stiffness. This is the strain that would free the cell, to first order, averaged over the dopant's orientations. It includes the free carriers' own effect. The bands below are at the undoped lattice, and the gap's further change is the undoped host's under this strain, in r²SCAN.", "known_error": "Against measured lattices, for 17 dopants in Si, Ge, diamond, GaAs, GaSb and two oxides, the median error in the strain over the dopants' density was 0.25 Å³, or 9%, with every sign right, which passed our check. In those oxides, Nb's in SrTiO₃ was 1% too large, and Sn's in In₂O₃ 37% too small. It has no layered host. ", "mean_linear_strain_percent": 0.209, "linear_strain_over_the_dopants'_density_ang3": 3.17, "gap's_further_change_eV": -0.034}, "bands": {"method": "Each method is a self-consistent run in VASP 6.6.1 (our patched build) on the structure above, with a Gaussian smearing of 0.08 eV and no spin–orbit coupling. Our own script unfolds its orbitals by projecting them on the host's Bloch states. A doped cell's band edge is where most of the weight of the host's edge state has gone, so the dopant's own states may lie in the gap beyond it. Where the dopant splits degenerate states, an edge or valley is the mean of those that fold onto one k-point of the cell. Changes are from the same cell with no dopant, and an edge's own shift is against the mean potential at the cores of the host's atoms beyond the dopant's neighbours. A share on an atom is that of the weight within all the atoms' spheres. Carriers count as free where over half of their orbital (or 35%, if that gives a whole number of them) lies on the host's few states nearest the edge, or nearly all on its nearest dozen, and the edge itself holds some. Two filled orbitals that share one such state evenly count as one. The plane waves reach 330 eV, with the PAW files As_GW, In_d_GW and Sn_d. The undoped host's Fermi surface for that many carriers comes from fine k-meshes of its primitive cell, in the same method, at 0 K, and gives the rigid bands' values. The unfolded band's shift and slope at 4 pairs of k-points then give the values with the dopant, and those with the same carriers in a uniform background in its place. Those points lie away from the array's Bragg planes, on HSE06's surface for the nearest of 0.5, 1, 2 or 3 carriers in the cell. An ordered array also slows an orbital just by mixing in the host's states that it folds nearby, as a random alloy wouldn't. So the slope is divided by that which the same mixture of up to 14 of the nearest would have in the rigid bands. The Fermi level and the edges keep the array's repulsion between those states, except among nearly level ones, whose mean is taken. The optical mass is ne²/ε₀ωp², with ωp unscreened, so a measured plasma edge lies lower by about √ε∞. It has no enhancement by phonons. None of these functionals has the carriers' dynamical screening, which narrows a real doped crystal's gap, and only the hybrid has part of their exchange. The absorption edge is the lowest vertical transition that the carriers don't block, whether or not it's allowed, with no excitons or band tails. The band that holds no carriers is taken to shift as its edge does. The array folds host states near the conduction edge onto each other, and the dopant's self-consistent potential mixes them. The scattering potential is the root-mean-square matrix element between those that first become nearly level, about 1.21 eV from the edge and 0.60 Å⁻¹ apart, times the cell's volume. Where a second band is nearly level at the same wavevector, the mean includes the element with it too, which may be zero by symmetry. In the Born approximation the rate of scattering between them goes as its square. It isn't a mobility, and says nothing of scattering between other states. It's left out where the dopant mixes them strongly with further levels.", "known_error": "The masses missed our check against measured plasma energies: for 10 pairs of host and dopant, HSE06's median error was 32%, and the meta-GGAs' 19 to 34%. In HSE06, Mo in In₂O₃ got no mass, and counts as a miss. P in Ge was within 1%, Sn in In₂O₃ about 10% too light, C in GaAs 45% too heavy, and Nb in SrTiO₃ 65% too light. Two labs' masses for Al in ZnO themselves differ by a factor of 1.8. The rise of the absorption edge, or of the Fermi level over the valence edge, missed our check: for 10 donors in oxides and GaN, HSE06's was always above the measured one, by a median of 0.24 eV, or 82%, and the meta-GGAs' by 0.23 to 0.29 eV. It had the right order in 39 of the 41 pairs of one lab's samples that differ by over 0.05 eV. The gap's narrowing by carriers missed our check: for Si in β-Ga₂O₃ and Zn in GaAs, HSE06 gave only about 12% of that inferred from measurements, and the meta-GGAs about 5%. In our tests on F in ZnO and Al in Si, a cutoff of 620 eV with finer grids moved the meta-GGAs' change of gap, Fermi level and mass by at most 1%. For Al in 54 atoms of Si, a finer k-mesh moved HSE06's by 3%, 1% and under 1%. The array's shape matters. For 147 dopants in two shapes of cell, scaled to one concentration, r²SCAN's change of gap differed by a median of 0.012 eV (28% of it), and for one in ten by over 0.04 eV, or more than its own size. Between two shapes of cell, for 120 donors and acceptors in r²SCAN, the dopant's effect on the Fermi level differed by a median of 0.006 eV (2% of its depth), and for one in ten by over 0.04 eV (9%). Its effect on the mass differed by under 4% of the mass for nine in ten. ", "HSE06, a screened hybrid": {"k_mesh": "2×2×2, through Γ", "spin": "It was run without spin.", "outcome": "Each dopant gives 1 free electron to the host's conduction band, or 6.6×10²⁰ cm⁻³.", "undoped_gap_eV": 0.394, "gap_change_eV": -0.114, "conduction_edge": {"shift_eV": -0.16, "weight_kept_percent": 95, "on_the_dopant_percent": 4.4}, "valence_edge": {"shift_eV": -0.046, "weight_kept_percent": 99, "on_the_dopant_percent": 0.6}, "free_electrons": {"with_the_dopant": {"fermi_level_above_the_conduction_edge_eV": 1.427, "fermi_level_above_the_valence_edge_eV": 1.707, "absorption_edge's_rise_eV": 1.404, "optical_mass_in_electron_masses": 0.234, "unscreened_plasma_energy_eV": 1.97}, "undoped_in_a_uniform_background": {"gap_change_eV": -0.038, "fermi_level_above_the_conduction_edge_eV": 1.402, "absorption_edge's_rise_eV": 1.455, "optical_mass_in_electron_masses": 0.23, "unscreened_plasma_energy_eV": 1.99}, "undoped_with_rigid_bands": {"fermi_level_above_the_conduction_edge_eV": 1.391, "absorption_edge's_rise_eV": 1.482, "optical_mass_in_electron_masses": 0.232, "unscreened_plasma_energy_eV": 1.98, "states_at_the_fermi_level_per_eV_cm3": 3.3e+21}}, "band_at_the_fermi_surface": {"slope_over_the_undoped_band's": 0.99, "at_each_pair_of_k_points": [1.04, 0.99, 0.99, 0.96], "with_only_the_seven_nearest_put_down_to_the_array": 0.97, "with_the_array's_own_slowing": 0.86, "weight_kept_percent": 84, "on_the_dopant_percent": 6.6, "mostly_in_its_shell": "s", "on_the_replaced_atom_when_undoped_percent": 2.2}, "scattering_potential_for_electrons_eV_ang3": 190.0, "notes": ["The dopant's effect on the Fermi level's depth is uncertain, as another method's note shows."]}, "r²SCAN, a meta-GGA": {"k_mesh": "6×6×6, through Γ", "spin": "It was run without spin.", "outcome": "Each dopant gives 1 free electron to the host's conduction band, or 6.6×10²⁰ cm⁻³.", "gap_change_eV": -0.073, "conduction_edge": {"shift_eV": -0.116, "weight_kept_percent": 95, "on_the_dopant_percent": 3.7}, "valence_edge": {"shift_eV": -0.042, "weight_kept_percent": 99, "on_the_dopant_percent": 0.5}, "free_electrons": {"with_the_dopant": {"fermi_level_above_the_conduction_edge_eV": 1.377, "fermi_level_above_the_valence_edge_eV": 1.432, "absorption_edge's_rise_eV": 1.387, "optical_mass_in_electron_masses": 0.237, "unscreened_plasma_energy_eV": 1.96}, "undoped_in_a_uniform_background": {"gap_change_eV": -0.009, "fermi_level_above_the_conduction_edge_eV": 1.343, "absorption_edge's_rise_eV": 1.417, "optical_mass_in_electron_masses": 0.237, "unscreened_plasma_energy_eV": 1.96}, "undoped_with_rigid_bands": {"fermi_level_above_the_conduction_edge_eV": 1.344, "absorption_edge's_rise_eV": 1.428, "optical_mass_in_electron_masses": 0.237, "unscreened_plasma_energy_eV": 1.96, "states_at_the_fermi_level_per_eV_cm3": 3.5e+21}, "rigid_bands'_change_with_spin_orbit_coupling": {"fermi_level's_depth_eV": -0.002, "optical_mass_percent": 0}}, "band_at_the_fermi_surface": {"slope_over_the_undoped_band's": 1.0, "at_each_pair_of_k_points": [1.05, 0.99, 0.98], "with_only_the_seven_nearest_put_down_to_the_array": 0.99, "with_the_array's_own_slowing": 0.89, "weight_kept_percent": 89, "on_the_dopant_percent": 4.4, "mostly_in_its_shell": "s", "on_the_replaced_atom_when_undoped_percent": 2.5}, "scattering_potential_for_electrons_eV_ang3": 160.0, "notes": ["At some of the sampled k-points the unfolded band isn't well defined, and the values rest on the others.", "The dopant's effect on the Fermi level's depth is uncertain. Against the uniform background it's +0.03 eV by the sampled k-points, but -0.08 eV by the two cells' own k-meshes, of a depth of 1.38 eV."]}, "TASK, a meta-GGA made for band gaps": {"k_mesh": "6×6×6, through Γ", "spin": "It was run without spin.", "outcome": "Each dopant gives 1 free electron to the host's conduction band, or 6.6×10²⁰ cm⁻³.", "gap_change_eV": -0.111, "conduction_edge": {"shift_eV": -0.152, "weight_kept_percent": 92, "on_the_dopant_percent": 5.3}, "valence_edge": {"shift_eV": -0.041, "weight_kept_percent": 99, "on_the_dopant_percent": 0.6}, "free_electrons": {"with_the_dopant": {"fermi_level_above_the_conduction_edge_eV": 1.344, "fermi_level_above_the_valence_edge_eV": 1.887, "absorption_edge's_rise_eV": 1.33, "optical_mass_in_electron_masses": 0.264, "unscreened_plasma_energy_eV": 1.86}, "undoped_in_a_uniform_background": {"gap_change_eV": -0.023, "fermi_level_above_the_conduction_edge_eV": 1.288, "absorption_edge's_rise_eV": 1.362, "optical_mass_in_electron_masses": 0.261, "unscreened_plasma_energy_eV": 1.86}, "undoped_with_rigid_bands": {"fermi_level_above_the_conduction_edge_eV": 1.285, "absorption_edge's_rise_eV": 1.382, "optical_mass_in_electron_masses": 0.263, "unscreened_plasma_energy_eV": 1.86, "states_at_the_fermi_level_per_eV_cm3": 3.5e+21}}, "band_at_the_fermi_surface": {"slope_over_the_undoped_band's": 1.0, "at_each_pair_of_k_points": [1.07, 0.97, 0.97], "with_only_the_seven_nearest_put_down_to_the_array": 0.98, "with_the_array's_own_slowing": 0.85, "weight_kept_percent": 91, "on_the_dopant_percent": 4.8, "mostly_in_its_shell": "s", "on_the_replaced_atom_when_undoped_percent": 2.2}, "scattering_potential_for_electrons_eV_ang3": 220.0, "notes": ["At some of the sampled k-points the unfolded band isn't well defined, and the values rest on the others.", "The dopant's effect on the Fermi level's depth is uncertain. Against the uniform background it's +0.06 eV by the sampled k-points, but -0.12 eV by the two cells' own k-meshes, of a depth of 1.34 eV."]}, "LAK, a meta-GGA made for gaps and bonding": {"k_mesh": "6×6×6, through Γ", "spin": "It was run without spin.", "outcome": "Each dopant gives 1 free electron to the host's conduction band, or 6.6×10²⁰ cm⁻³.", "gap_change_eV": -0.086, "conduction_edge": {"shift_eV": -0.128, "weight_kept_percent": 94, "on_the_dopant_percent": 4.8}, "valence_edge": {"shift_eV": -0.041, "weight_kept_percent": 99, "on_the_dopant_percent": 0.6}, "free_electrons": {"with_the_dopant": {"fermi_level_above_the_conduction_edge_eV": 1.258, "fermi_level_above_the_valence_edge_eV": 1.759, "absorption_edge's_rise_eV": 1.256, "optical_mass_in_electron_masses": 0.254, "unscreened_plasma_energy_eV": 1.89}, "undoped_in_a_uniform_background": {"gap_change_eV": -0.008, "fermi_level_above_the_conduction_edge_eV": 1.213, "absorption_edge's_rise_eV": 1.289, "optical_mass_in_electron_masses": 0.251, "unscreened_plasma_energy_eV": 1.9}, "undoped_with_rigid_bands": {"fermi_level_above_the_conduction_edge_eV": 1.214, "absorption_edge's_rise_eV": 1.299, "optical_mass_in_electron_masses": 0.252, "unscreened_plasma_energy_eV": 1.9, "states_at_the_fermi_level_per_eV_cm3": 3.6e+21}}, "band_at_the_fermi_surface": {"slope_over_the_undoped_band's": 0.99, "at_each_pair_of_k_points": [1.03, 0.98, 0.98], "with_only_the_seven_nearest_put_down_to_the_array": 0.98, "with_the_array's_own_slowing": 0.87, "weight_kept_percent": 90, "on_the_dopant_percent": 5.0, "mostly_in_its_shell": "s", "on_the_replaced_atom_when_undoped_percent": 2.4}, "scattering_potential_for_electrons_eV_ang3": 180.0, "notes": ["At some of the sampled k-points the unfolded band isn't well defined, and the values rest on the others.", "The dopant's effect on the Fermi level's depth is uncertain. Against the uniform background it's +0.05 eV by the sampled k-points, but -0.09 eV by the two cells' own k-meshes, of a depth of 1.26 eV."]}}, "run_times": ["PBEsol relaxation of a doped cell in VASP, 6 runs (64 atoms): 227 to 458 s each on 8 vCPUs (AMD EPYC).", "r²SCAN relaxation of a doped cell in VASP, 3 runs (64 atoms): 550 to 6,430 s each on 32 vCPUs (AMD EPYC, Intel Xeon).", "r²SCAN relaxation of a doped cell in VASP (54 atoms): 938 s on 16 vCPUs (AMD EPYC).", "r²SCAN bands of the doped cell in VASP (54 atoms): 1,549 s on 32 vCPUs (AMD EPYC).", "r²SCAN stress of the doped cell in VASP (54 atoms): 1,552 s on 32 vCPUs (AMD EPYC).", "r²SCAN stress of the undoped cell in VASP (54 atoms): 1,851 s on 32 vCPUs (AMD EPYC).", "r²SCAN bands of the undoped cell in VASP (54 atoms): 921 s on 32 vCPUs (Intel Xeon).", "r²SCAN bands of the undoped cell with carriers in a uniform background in VASP (54 atoms): 1,957 s on 32 vCPUs (AMD EPYC).", "TASK bands of the doped cell in VASP (54 atoms): 1,811 s on 32 vCPUs (AMD EPYC).", "TASK bands of the undoped cell in VASP (54 atoms): 1,271 s on 32 vCPUs (AMD EPYC).", "TASK bands of the undoped cell with carriers in a uniform background in VASP (54 atoms): 1,565 s on 32 vCPUs (AMD EPYC).", "LAK bands of the doped cell in VASP (54 atoms): 809 s on 32 vCPUs (AMD EPYC).", "LAK bands of the undoped cell in VASP (54 atoms): 1,525 s on 32 vCPUs (AMD EPYC).", "LAK bands of the undoped cell with carriers in a uniform background in VASP (54 atoms): 1,530 s on 32 vCPUs (Intel Xeon).", "HSE06 bands of the doped cell in VASP (54 atoms): 6,098 s on 32 vCPUs (AMD EPYC).", "HSE06 bands of the undoped cell in VASP (54 atoms): 6,918 s on 32 vCPUs (Intel Xeon).", "HSE06 bands of the undoped cell with carriers in a uniform background in VASP (54 atoms): 10,082 s on 32 vCPUs (AMD EPYC)."]}